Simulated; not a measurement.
{"formula": "DyRuAsO", "space_group": "P4/nmm", "property": "band gap", "method": {"name": "HSE06, without phonons or spin–orbit coupling", "program": "our DFT code", "known_error": "In our tests HSE06 closed several narrow gaps, of up to 0.3 eV, and an optical one of 0.75 eV. A zero can also be false where the real crystal has a lower symmetry."}, "notes": ["The calculation keeps the crystal's symmetry, so it could miss a gap that needs orbitals or charges to order, or atoms to pair.", "The remaining notes are on the crystal's structure and ground state.", "Dy is calculated as trivalent, with its 4f electrons held in the core, so their moment and levels are left out. Its PAW file is pslibrary's, regenerated with an added f projector that was set by agreement with VASP."], "structure": {"origin_choice": 2, "cell": {"a": 4.015, "c": 8.054}, "sites": [["Dy", "2c", 0.25, 0.25, 0.3708], ["Ru", "2a", 0.75, 0.25, 0], ["As", "2c", 0.25, 0.25, 0.8343], ["O", "2b", 0.75, 0.25, 0.5]], "relaxed_in": "r²SCAN", "starting_structure": "a measured one from the Crystallography Open Database"}, "values": {"band_gap_eV": 0.0}, "ground_state": {"method": "r²SCAN", "program": "our DFT code", "energy_above_hull_meV_per_atom": 0, "band_gap_eV": 0.0, "magnetic_order_without_4f_moments": "none"}, "notes_on_the_results": {"notes": ["The remaining notes are on the crystal's structure and ground state.", "The crystal's relaxation began in space group Pmmn with 8 atoms in the primitive cell, and ended within 0.03 Å of the higher symmetry of space group P4/nmm."]}, "run_times": {"this_property": ["Our DFT code, HSE06 single point with band energies (8 atoms, 128 k-points, bands at 1 k-point): 40 s on 16 vCPUs (AMD EPYC).", "Our DFT code, HSE06 single point (8 atoms, 128 k-points): 28 s on 16 vCPUs (AMD EPYC).", "Together these used 18 vCPU-minutes."]}}